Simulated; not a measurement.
{"formula": "ZrO2", "space_group": "P4_2/nmc", "property": "point defect", "of": {"defect": "Gd on Zr's site"}, "method": {"name": "HSE06 supercell at one k-point, with the atoms relaxed from where r²SCAN left them after a search in PBEsol, and corrected for its size, with r²SCAN's changes of energy in a larger supercell of 144 atoms, with the 4f electrons of Gd held in the core, as many as Gd³⁺ has", "program": "VASP 6.6.1, with our DFT code for the band gap and the permittivities, and pydefect 0.10.1 for the correction", "known_error": "This sort of defect wasn't checked systematically, but donors' levels deeper than 0.1 eV were 0.3 eV from measured ones on average, and anion vacancies' 0.5 eV; any level at which the 4f shell of Gd gains or loses an electron is missing, and so is any charge that needs one; those tests had no larger supercell and no relaxation in the hybrid. This method failed a later check on impurities of many sorts, though it would have passed without the cases in Ge. It missed 11 of 52 measured levels, and we allowed at most a fifth. With each missed one put at a band edge, it was off by 17% of the gap on average, and a guess of mid-gap by 24%. That leaves out 54 more, which it hadn't settled or hadn't been run for. Of the 33 in hosts other than Ge it missed 2, and was off by 9%, against that guess's 24%."}, "notes": ["Charges from +1 to −1 were calculated, in a supercell of 60 atoms whose images lie 9.6 Å apart. There, at one mean-value k-point, away from Γ, VASP relaxed eleven defect structures with PBEsol, and then, with r²SCAN, the best at each charge that the defect held. A relaxation stops, often at its first step in the second functional, once it is predicted to gain under 4 meV more in the first or 8 meV in the second, and that gain is counted. One that runs out of steps may have up to 50 meV left. The size correction (after Kumagai and Oba) uses a static permittivity of 18 to 75 by axis.", "The 4f electrons of Gd are held in the core, so any band edge, level or trapping that they would bring is left out.", "This Gd has no valence electron left to give once the defect's charge is −1, so at +1 the further holes are on the host's atoms, some of which may have formed a new bond. Only the nearest neighbours are listed, so longer bonds may be left out.", "The remaining notes are on the crystal's structure and ground state.", "The gap in r²SCAN is typically 20 to 30% too narrow, by our tests."], "caution": "Some of these results are doubtful; see the notes after them.", "structure": {"origin_choice": 2, "cell": {"a": 3.601, "c": 5.228}, "sites": [["Zr", "2a", 0.75, 0.25, 0.75], ["O", "4d", 0.25, 0.25, 0.0532]], "relaxed_in": "r²SCAN", "starting_structure": "a calculated one from the Materials Project"}, "values": {"host_band_gap_eV": 5.72, "stable_charges": [1, -1], "transition_levels": [{"charges": "+1/-1", "above_valence_band_eV": 1.22, "below_conduction_band_eV": 4.5}]}, "ground_state": {"method": "r²SCAN", "program": "our DFT code", "energy_above_hull_meV_per_atom": 27, "magnetic_order": "none"}, "notes_on_the_results": {"notes": ["VASP then relaxed the perfect cell and three of the defect's structures in HSE06, on the same lattice. The perfect cell's atoms hardly moved. The valence-band top is the perfect cell's highest level, moved by r²SCAN's step from its k-point to the true top. The gap of 5.72 eV is HSE06's by our DFT code on r²SCAN's structure, plus the 0.01 eV by which relaxing widened it at the cell's k-point.", "With r²SCAN, VASP also relaxed the states that are stable or nearly so in a larger supercell, of 144 atoms whose images lie 12.7 Å apart, and corrected them likewise. That changed their energies by −0.13 eV at +1, +0.02 eV at 0 and +0.03 eV at −1. HSE06 wasn't run in that cell, and its energies at those charges are given the same changes.", "As the Fermi level rises through the gap, the defect's charge goes from +1 to −1. (+1/−1) lies 1.22 eV above the valence-band top and 4.50 eV below the conduction-band bottom. It takes more than one electron at once (negative U), and there the charge 0 lies 0.54 eV higher.", "Counting from the valence-band top, the study from r²SCAN's energies, in HSE06's gap of 5.71 eV on r²SCAN's structure, has (+1/−1) at 1.09 eV.", "At a charge of −1, it has 8 O at 2.24 to 2.43 Å, where Zr had 8 O at 2.07 to 2.40 Å. At a charge of +1, it has 7 O at 2.16 to 2.39 Å, where Zr had 8 O at 2.07 to 2.40 Å, and lies 0.3 Å off the site, and one O atom has moved 1.2 Å off its site.", "The defect's own relaxation in HSE06 gained 0.04 eV at +1, 0.02 eV at 0 and 0.00 eV at −1.", "HSE06 often makes so wide a gap too narrow, by a few tenths of an eV or, in the widest, by over 2 eV, so levels may lie further from one edge or both than is given, and one just inside the true gap may be missed.", "The remaining notes are on the crystal's structure and ground state.", "The crystal lies 27 meV per atom above another structure of this formula, a measured one (COD 2300296) in space group P2_1/c."]}, "run_times": {"this_property": ["Our DFT code, r²SCAN single point (6 atoms, 150 k-points): 6 s on 4 vCPUs (Intel Xeon).", "Our DFT code, HSE06 single point with band energies (6 atoms, 72 k-points, bands at 4 k-points): 11 s on 16 vCPUs (AMD EPYC).", "Our DFT code, r²SCAN single point with band energies (6 atoms, 256 k-points, bands at 4 k-points): 9 s on 4 vCPUs (Intel Xeon).", "Our DFT code, r²SCAN DFPT Γ-point phonons, permittivity and Born charges with their ground state (6 atoms, 150 k-points, further k-points of its own for the field's response): 19 s on 4 vCPUs (AMD EPYC).", "pydefect, finite-size charge corrections, 21 runs: 2 to 3 s each on 4 vCPUs, summing to 44 s.", "Its runs, timed or not, include those on the perfect crystal, and the semilocal search for the defect's structures."]}}